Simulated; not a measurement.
{"formula": "GaS", "space_group": "P6_3/mmc", "property": "relaxed structure and ground state", "method": {"name": "optB88-vdW", "program": "VASP 6.6.1", "in_general": "The crystal is relaxed with density functional theory in VASP, a plane-wave PAW code, using optB88-vdW, a nonlocal van der Waals functional, with spin. DFT starts from a learned potential's guess (PET-MAD or PET-OMat) where that lies near the starting structure, and from the starting structure too where the guess goes far. A few collinear magnetic orders are tried wherever a moment survives, and the relaxation keeps the starting symmetry unless such an order lowers it. All this is at 0 K, for perfectly ordered crystals, without zero-point energy, spin–orbit coupling or a Hubbard U. VASP gives the energies, forces and stresses, and our own optimiser moves the atoms and the cell, with the stress corrected for the finite cutoff."}, "structure": {"cell": {"a": 3.63, "c": 15.608}, "sites": [["Ga", "4f", "1/3", "2/3", 0.1711], ["S", "4f", "1/3", "2/3", 0.6013]], "relaxed_in": "optB88-vdW", "starting_structure": "a measured one from the Crystallography Open Database", "before_relaxation": {"space_group": "P6_3/mmc", "cell": {"a": 3.585, "c": 15.5}, "sites": [["Ga", "4f", "1/3", "2/3", 0.17], ["S", "4f", "1/3", "2/3", 0.6]]}}, "values": {"volume_Å3_per_atom": 22.26, "density_g_per_cm3": 3.8, "formation_energy_eV_per_atom": -0.701, "band_gap_eV": 1.4, "least_direct_gap_eV": 1.4, "magnetic_order": "none"}, "measured": ["Measured at an unlisted temperature: a = 3.585 Å and c = 15.500 Å (Wyckoff, Crystal Structures, volume 1, 1963; COD 9008966). The relaxed volume is 3.2% larger. In the measured cell, the relaxed fractional coordinates put every atom within 0.02 Å of its measured place."], "notes_on_the_results": {"notes": ["Relaxed GaS: space group P6_3/mmc, 8 atoms in the primitive cell, 22.26 Å³ per atom, 3.80 g/cm³", "Neighbours: Ga has 3 S at 2.36 Å and 1 Ga at 2.46 Å [GaS₃, with angles of 100°]. S has 3 Ga at 2.36 Å.", "The strongest bonds, judged by their lengths, form layers, and the shortest contact between those is S–S at 3.79 Å.", "Formation energy: −0.701 eV per atom, from α-Ga (space group Cmce) and orthorhombic S₈ (space group Fddd).", "Magnetism: no moments survive from a start with parallel spins.", "Band gap (optB88-vdW): 1.40 eV, direct, at Γ."]}, "run_times": {"this_calculation": ["VASP, optB88-vdW single point (8 atoms, 50 k-points, spin-polarised, light settings): 34 s on 16 vCPUs (Intel Xeon).", "The learned potential PET-OMat, finite-difference Hessian to precondition DFT's relaxation, 2 runs (8 atoms): 9 s each on 4 vCPUs (AMD EPYC).", "VASP, optB88-vdW relaxation, 2 runs (8 atoms): 75 s (128 k-points, 3 steps) and 4.8 min (50 k-points, 4 steps) on 16 vCPUs (AMD EPYC).", "VASP, optB88-vdW single point with band energies (8 atoms, 98 k-points, bands at 55 k-points): 48 s on 16 vCPUs (AMD EPYC).", "Together these used 2.0 vCPU-hours."]}}